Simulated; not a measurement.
{"formula": "Sm3NS3", "space_group": "Pnma", "property": "refractive index and optical absorption", "method": {"name": "r²SCAN by independent particles, moved to HSE06's gap, without excitons, local fields, phonons or spin–orbit coupling", "program": "our DFT code"}, "notes": ["The 4f electrons of Sm are held in the core, so every transition from or to them is missing, and the real crystal can absorb light below these onsets.", "The onsets share the error of HSE06's gap. In our tests on six semiconductors with 4f electrons in the core, HSE06's gap was narrower than the measured one, mostly an edge of absorption, by 0.35 eV on average and by up to 0.6.", "The remaining notes are on the crystal's structure and ground state.", "Sm is calculated as trivalent, with its 4f electrons held in the core, so their moment and levels are left out. Its PAW file is pslibrary's, regenerated with an added f projector that was set by agreement with VASP.", "Sm's empty 4f level may really lie below the conduction band, and narrow the gap.", "The gap in r²SCAN is typically 20 to 30% too narrow, by our tests."], "values": {"refractive_index_at_long_wavelengths": 2.54, "electronic_permittivity": 6.43, "refractive_index_at_589_nm": 2.72, "refractive_index_at_589_nm_by_polarisation": {"along a": 2.72, "along b": 2.72, "along c": 2.71}, "birefringence_at_long_wavelengths": 0.017, "birefringence_at_589_nm": 0.015, "abbe_number": null, "onset_of_direct_absorption_at_1_per_μm_eV": 2.66, "onset_above_band_gap_eV": 0.56, "onset_of_direct_absorption_at_10_per_μm_eV": 3.33, "direct_absorption_at_589_nm_per_μm": 0, "efficiency_of_an_ideal_solar_cell_0.5_μm_thick_by_direct_absorption_percent": 8.7}, "structure": {"cell": {"a": 12.165, "b": 3.944, "c": 13.036}, "sites": [["Sm", "4c", 0.0456, 0.25, 0.1464], ["Sm", "4c", 0.0732, 0.25, 0.6298], ["Sm", "4c", 0.2154, 0.25, 0.863], ["N", "4c", 0.0396, 0.25, 0.7981], ["S", "4c", 0.0889, 0.25, 0.3959], ["S", "4c", 0.274, 0.25, 0.1935], ["S", "4c", 0.3655, 0.25, 0.4928]], "relaxed_in": "r²SCAN", "starting_structure": "a calculated one from the Materials Project"}, "ground_state": {"method": "r²SCAN", "program": "our DFT code", "energy_above_hull_meV_per_atom": 0, "magnetic_order_without_4f_moments": "none"}, "notes_on_the_results": {"notes": ["Every transition is moved up by 0.51 eV, which makes the least direct gap 2.09 eV, as in HSE06. That is also its band gap.", "The transition across r²SCAN's least direct gap, at Γ, is forbidden or nearly so: its Kane energy 2|p|²/m is under 0.01 eV. The first transition at that point whose mean Kane energy is 1 eV or more lies 1.28 eV higher.", "Direct absorption that is under 1 per μm, but can still matter in a thick piece, begins at the least direct gap of 2.09 eV.", "Some polarisation reaches 1 per μm at 2.61 eV, and at 2.79 eV all of them do, a spread of 0.18 eV. By axis, it is first reached at 2.61 eV along a, 2.79 eV along b and 2.63 eV along c.", "Up to 9 eV, the mean ε₂, smoothed, has a peak of 9.7 at 5.7 eV.", "The mean index rises by 0.1812 from 656 to 486 nm, for an Abbe number of 9.5, which doesn't count, since the crystal absorbs at or near those wavelengths.", "Sunlight (AM1.5G) offers 12.6 mA/cm² above the band gap of 2.09 eV, of which a film 500 nm thick on a mirror, with no reflection at its front, absorbs 5.3. With only the radiative loss of a perfect absorber with that gap, a film's efficiency would be 8.7%."], "on_the_method": {"known_error": "We have no test with 4f electrons held in the core, and in our tests on 54 other crystals with direct gaps over 1.2 eV, it missed the refractive index measured below the gap by 3% on average."}}, "run_times": {"this_property": ["Our DFT code, HSE06 single point with band energies (28 atoms, 24 k-points, bands at 5 k-points): 8.4 min on 32 vCPUs (AMD EPYC).", "Our DFT code, r²SCAN single point with independent-particle optics (28 atoms, 32 k-points, 177 empty bands): 5.5 min on 16 vCPUs (AMD EPYC).", "Our DFT code, r²SCAN single point with independent-particle optics (28 atoms, 32 k-points, 1 k-point for the optics, 107 empty bands): 60 s on 4 vCPUs (AMD EPYC).", "Together these used 6.0 vCPU-hours."]}}